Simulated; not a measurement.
{"formula": "LaFe4As12", "space_group": "Im-3", "property": "a calculation that gave no result", "of": {"calculation": "the vibrations' shifts with pressure"}, "method": {"name": "the vibrations' shifts with pressure, for the crystal as relaxed in r²SCAN", "program": "dft"}, "caution": "The crystal's structure or ground state is in some doubt; see the notes after the results.", "structure": {"cell": {"a": 8.307}, "sites": [["La", "2a", 0, 0, 0], ["Fe", "8c", 0.25, 0.25, 0.25], ["As", "24g", 0, 0.1554, 0.3444]], "relaxed_in": "r²SCAN", "starting_structure": "a calculated one from the Materials Project"}, "ground_state": {"method": "r²SCAN", "program": "dft", "energy_above_hull_meV_per_atom": 0, "magnetic_order": "ferromagnetic"}, "notes_on_the_results": {"notes": ["The force constants of the relaxed, squeezed and stretched cells couldn't all be had. The electrons, or their response, did not reach self-consistency.", "The remaining notes are on the crystal's structure and ground state.", "DFT often gives a metal weak moments that the real one lacks, so this one's may not be real.", "The ground state's Fermi level lies about 0.6 eV below a gap of about 0.5 eV, with 1 hole between them for every 17 atoms."]}, "run_times": {"this_calculation": ["r²SCAN relaxation in a fixed cell, 3 runs (17 atoms, 7×7×7 k-mesh, spin-polarised): from 19 s (3 steps) to 27 s (2 steps) on 16 vCPUs (AMD EPYC), summing to 72 s.", "r²SCAN finite-difference Γ-point phonons with their ground state, 2 runs (17 atoms, 7×7×7 k-mesh, spin-polarised): 18 to 25 min each on 16 vCPUs (AMD EPYC).", "r²SCAN finite-difference Γ-point phonons with their ground state, with its SCF unconverged, 2 runs (17 atoms, 7×7×7 k-mesh, spin-polarised): 64 min to 1.7 h each on 16 vCPUs (AMD EPYC).", "Together these used 55 vCPU-hours."]}}